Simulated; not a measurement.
{"formula": "ScPd14Cu", "space_group": "P4/mmm", "property": "electric field gradients and quadrupole couplings", "method": {"name": "r²SCAN", "program": "our DFT code", "known_error": "In our tests on 74 crystals, 83 quadrupole couplings of various elements lay typically 10% from the measured ones, and within 25% four times in five, though small ones can be far off."}, "notes": ["The gradients are for atoms at rest. Vzz is the tensor's principal value of largest size. A coupling is the size of eQVzz/h, for the isotope's tabulated quadrupole moment Q (Stone, IAEA, INDC(NDS)-0833, 2021). A site's number counts its element's sites in the structure's order."], "caution": "Some of these results are doubtful; see the notes after them.", "structure": {"cell": {"a": 5.519, "c": 7.839}, "sites": [["Sc", "1a", 0, 0, 0], ["Pd", "1b", 0, 0, 0.5], ["Pd", "1d", 0.5, 0.5, 0.5], ["Pd", "2e", 0, 0.5, 0.5], ["Pd", "2f", 0, 0.5, 0], ["Pd", "8r", 0.2515, 0.2515, 0.2461], ["Cu", "1c", 0.5, 0.5, 0]], "relaxed_in": "r²SCAN", "starting_structure": "a calculated one from the Alexandria database"}, "values": {"sites": {"Sc": {"Vzz_1e21_V_per_m2": -0.47, "asymmetry": 0.0, "isotope": "45Sc", "quadrupole_coupling_size_MHz": 2.51, "highest_NQR_line_MHz": 0.537}, "Pd1": {"Vzz_1e21_V_per_m2": -3.29, "asymmetry": 0.0, "isotope": "105Pd", "quadrupole_coupling_size_MHz": 52.4, "highest_NQR_line_MHz": 15.7}, "Pd2": {"Vzz_1e21_V_per_m2": -3.8, "asymmetry": 0.0, "isotope": "105Pd", "quadrupole_coupling_size_MHz": 60.6, "highest_NQR_line_MHz": 18.2}, "Pd3": {"Vzz_1e21_V_per_m2": 0.39, "asymmetry": 0.07, "isotope": "105Pd", "quadrupole_coupling_size_MHz": 6.28, "highest_NQR_line_MHz": 1.88}, "Pd4": {"Vzz_1e21_V_per_m2": 6.52, "asymmetry": 0.03, "isotope": "105Pd", "quadrupole_coupling_size_MHz": 104, "highest_NQR_line_MHz": 31.2}, "Pd5": {"Vzz_1e21_V_per_m2": 1.92, "asymmetry": 0.63, "isotope": "105Pd", "quadrupole_coupling_size_MHz": 30.7, "highest_NQR_line_MHz": 8.63}, "Cu": {"Vzz_1e21_V_per_m2": 0.64, "asymmetry": 0.0, "Vzz_axis": "along c", "isotope": "63Cu", "quadrupole_coupling_size_MHz": 3.41, "highest_NQR_line_MHz": 1.7}}}, "ground_state": {"method": "r²SCAN", "program": "our DFT code", "energy_above_hull_meV_per_atom": 14, "magnetic_order": "none"}, "notes_on_the_results": {"notes": ["By Löwdin's projections, Cu's d orbitals hold 9.77 electrons, and dxy + dx²−y² − (dxz + dyz)/2 − dz² is +0.01, with z along the axis of Vzz. These counts move charge from anions to cations, so they compare only between sites with like neighbours, and to about 0.03 electron. A positive imbalance makes Vzz more positive, but uneven p orbitals, which aren't counted, often outweigh it.", "The gradient at Pd1, Pd2, Pd3, Pd4 and Pd5 is what is left of large parts that cancel. In our repeats of gradients over 0.3 × 10²¹ V/m² that passed our other checks, our DFT code's and VASP's sizes differed by over a quarter at 3 of 36 sites of Pd and 12 of 55 of Pt.", "At Sc, Pd1, Pd2, Pd3, Pd4 and Pd5, a coarser mesh of k-points may change the gradient by up to a quarter, or by 0.04 × 10²¹ V/m² where it is small."]}, "run_times": {"this_property": ["Our DFT code, r²SCAN single point with electric field gradients (16 atoms, 768 k-points): 57 s on 16 vCPUs (Intel Xeon).", "Our DFT code, r²SCAN single point with electric field gradients (16 atoms, 392 k-points): 76 s on 4 vCPUs (Intel Xeon).", "Our DFT code, r²SCAN single point (16 atoms, 864 k-points): 65 s on 16 vCPUs (Intel Xeon).", "Together these used 38 vCPU-minutes."]}}